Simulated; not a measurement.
{"formula": "Sr3CoO5", "space_group": "I4/mcm", "property": "altermagnetism and spin splitting", "method": {"name": "r²SCAN+U (U = 2.3 eV on Co)", "program": "dft", "known_error": "Its classing of a given order agreed with a second analysis for all 137 antiferromagnets in our tests, so it is as sure as the calculated order and structure."}, "notes": ["The remaining notes are on the crystal's structure and ground state.", "In our tests on oxides, the gap in r²SCAN with a U missed measured ones by 0.5 eV on average, and was about as often too wide as too narrow.", "r²SCAN+U can choose the wrong magnetic order, or give one to a crystal that really has none."], "structure": {"cell": {"a": 6.858, "c": 11.219}, "sites": [["Sr", "4a", 0, 0, 0.25], ["Sr", "8h", 0.1745, 0.6745, 0], ["Co", "4b", 0, 0.5, 0.25], ["O", "4c", 0, 0, 0], ["O", "16l", 0.1441, 0.6441, 0.3486]], "relaxed_in": "r²SCAN+U (U = 2.3 eV on Co)", "starting_structure": "a guess, made by putting other elements into a known structure and scaling its cell"}, "values": {"is_altermagnet": false, "largest_spin_moment_within_a_sphere_μB": 2.94}, "ground_state": {"method": "r²SCAN+U", "program": "dft", "energy_above_hull_meV_per_atom": 19, "magnetic_order": "antiferromagnetic"}, "notes_on_the_results": {"notes": ["In the calculated order, spins are parallel out to 4.85 Å, and opposed in all of the Co–Co pairs at 5.61 Å and in none at 6.86 Å. The real crystal's pattern can be another.", "It isn't an altermagnet, since a translation takes one spin's atoms to the other's, which makes the two spins' bands the same at every k-point. None of the orders that were searched is one."]}}